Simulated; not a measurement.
{"formula": "SrCaAuN", "space_group": "Cmcm", "property": "band gap", "method": {"name": "HSE06, without phonons or spin–orbit coupling, but for the values that name the coupling", "program": "dft", "known_error": "In our tests HSE06 closed several narrow gaps, of up to 0.3 eV, and an optical one of 0.75 eV. A zero can also be false where the real crystal has a lower symmetry."}, "notes": ["The calculation keeps the crystal's symmetry, so it could miss a gap that needs orbitals or charges to order, or atoms to pair.", "The change that spin–orbit coupling makes to the gap is from HSE06 made self-consistent with it.", "A gap that the coupling opens usually lies between inverted bands.", "The remaining notes are on the crystal's structure and ground state.", "The ground state's two gaps alone don't show whether spin–orbit coupling has inverted the bands."], "caution": "The crystal's structure or ground state is in some doubt; see the notes after the results.", "structure": {"cell": {"a": 3.701, "b": 18.985, "c": 4.934}, "sites": [["Sr", "4c", 0, 0.1042, 0.25], ["Ca", "4c", 0, 0.2804, 0.25], ["Au", "4c", 0, 0.4586, 0.25], ["N", "4c", 0, 0.6977, 0.25]], "relaxed_in": "r²SCAN", "starting_structure": "a calculated one, made by putting other elements into a structure from the Materials Project or the Crystallography Open Database and relaxing it with the learned potential PET-OMat"}, "values": {"band_gap_eV": 0.0, "band_gap_with_spin_orbit_eV": 0.09}, "ground_state": {"method": "r²SCAN", "program": "dft", "energy_above_hull_meV_per_atom": 0, "band_gap_eV": 0.0, "band_gap_with_spin_orbit_eV": 0.06, "magnetic_order": "none"}, "notes_on_the_results": {"notes": ["The bands touch, cross or nearly do, so any gap is under 0.05 eV.", "The band edges aren't followed once the gap has closed, so how far the bands overlap or have crossed is unknown.", "The remaining notes are on the crystal's structure and ground state.", "The ground state's bands, in r²SCAN, touch or overlap only slightly, and that functional can close a real gap."]}, "run_times": {"this_property": ["HSE06 single point with band energies (8 atoms, 100 k-points, bands at 11 k-points): 20 s on 16 vCPUs (AMD EPYC).", "HSE06+SOC single point with band energies, 20 runs (8 atoms, 100 k-points): from 2.9 min (bands at 4 k-points) to 4.0 min (bands at 15 k-points) on 16 vCPUs (AMD EPYC), summing to 67 min.", "Together these used 18 vCPU-hours."]}}